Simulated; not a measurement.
{"series": "CCHCHC* → 2 CHC*, on the clean faces of conductors", "what_changes": "the face", "about": "These values are gathered from the members' own records, and the series may have further members that aren't given here. A pair of members is compared in the methods that have both. The methods disagree on it if two put it in opposite orders, each by more than any stated margin, and it's otherwise too close to tell if one is within that margin. Signs are counted likewise. A percentage is null where the mean size is within the margin. Agreement between methods doesn't show that they're right.", "quantities": [{"quantity": "the reaction's energy, in eV", "methods_and_checks": ["Plane-wave PAW DFT. rev-vdW-DF2 made the structures and vibrations, from starts that learned potentials proposed, and r²SCAN+rVV10, optB88-vdW and RPBE are single points on those structures. optB88-vdW is close kin to rev-vdW-DF2, so their agreement shows little, and RPBE has no dispersion, so it binds large fragments too weakly. A star marks what is adsorbed. Each fragment is alone in its cell on a clean face, where a film that grows is crowded and rough. Energies are electronic, with no zero-point energy unless they say so. Against 9 binding energies of H, O and small molecules on Ru, Rh and Ir, derived from measurements, the mean absolute error was 0.33 eV (29% of the mean size) in rev-vdW-DF2, 0.49 (43%) in r²SCAN+rVV10, 0.33 (29%) in optB88-vdW and 0.29 (25%) in RPBE. In rev-vdW-DF2, all of them were too strong. RPBE's error is mostly that of NH₃ and two alkanes, which it binds too weakly or not at all. In rev-vdW-DF2, 7 differences between them of over 0.2 eV (0.61 on average) were 25% off, and 100% had the right sign. So rev-vdW-DF2 missed our pass mark (0.2 eV and 25%, with differences under 50% off and 85% right in sign). Trends between faces are barely tested. No measured case had a halogen, a precursor or a large ligand, or was on Mo or a compound."], "members": [{"member": "Ir(100)", "rev-vdW-DF2": -0.29, "r²SCAN+rVV10": -0.35, "optB88-vdW": -0.3, "RPBE": -0.27}, {"member": "IrAl(110)", "rev-vdW-DF2": 0.66, "r²SCAN+rVV10": 0.38, "optB88-vdW": 0.69, "RPBE": 0.73}, {"member": "NbSi₂(10-12)", "rev-vdW-DF2": 0.02, "r²SCAN+rVV10": 0.05, "optB88-vdW": -0.03, "RPBE": -0.07}, {"member": "Ni(111)", "rev-vdW-DF2": 0.29, "r²SCAN+rVV10": 0.21, "optB88-vdW": 0.34, "RPBE": 0.37}, {"member": "NiAl(110)", "rev-vdW-DF2": 0.38, "r²SCAN+rVV10": 0.14, "optB88-vdW": 0.31, "RPBE": 0.68}, {"member": "Ru(10-11)", "rev-vdW-DF2": 0.2, "r²SCAN+rVV10": 0.11, "optB88-vdW": 0.28, "RPBE": 0.21}, {"member": "Ru(10-15)", "rev-vdW-DF2": -0.54, "r²SCAN+rVV10": -0.63, "optB88-vdW": -0.54, "RPBE": -0.54}, {"member": "RuAl(110)", "rev-vdW-DF2": 0.33, "r²SCAN+rVV10": 0.19, "optB88-vdW": 0.37, "RPBE": 0.55}, {"member": "TiN(100)", "rev-vdW-DF2": 1.18, "r²SCAN+rVV10": 0.97, "optB88-vdW": 0.82, "RPBE": 0.3}], "agreement": {"margin": 0.05, "all methods but RPBE": {"on_each_member's_sign": {"agree": 8, "disagree": 0, "too_close_to_tell": 1}, "on_each_pair's_order": {"agree": 32, "disagree": 1, "too_close_to_tell": 3}}, "all methods": {"on_each_member's_sign": {"agree": 8, "disagree": 0, "too_close_to_tell": 1}, "on_each_pair's_order": {"agree": 27, "disagree": 6, "too_close_to_tell": 3}}, "r²SCAN+rVV10 against rev-vdW-DF2": {"on_each_member's_sign": {"agree": 8, "disagree": 0, "too_close_to_tell": 1}, "on_each_pair's_order": {"agree": 32, "disagree": 1, "too_close_to_tell": 3}, "mean_difference": -0.129, "mean_absolute_difference_as_percent_of_the_mean_size": 31.4, "mean_absolute_difference_in_changes_between_members_as_percent_of_their_mean_size": 19.8}, "optB88-vdW against rev-vdW-DF2": {"on_each_member's_sign": {"agree": 8, "disagree": 0, "too_close_to_tell": 1}, "on_each_pair's_order": {"agree": 32, "disagree": 0, "too_close_to_tell": 4}, "mean_difference": -0.0322, "mean_absolute_difference_as_percent_of_the_mean_size": 17.7, "mean_absolute_difference_in_changes_between_members_as_percent_of_their_mean_size": 22.1}, "RPBE against rev-vdW-DF2": {"on_each_member's_sign": {"agree": 8, "disagree": 0, "too_close_to_tell": 1}, "on_each_pair's_order": {"agree": 29, "disagree": 4, "too_close_to_tell": 3}, "mean_difference": -0.03, "mean_absolute_difference_as_percent_of_the_mean_size": 42.9, "mean_absolute_difference_in_changes_between_members_as_percent_of_their_mean_size": 55.5}}}, {"quantity": "the barrier, as the rise from the reactants to the highest of them, the top and the products, in eV", "methods_and_checks": ["Plane-wave PAW DFT. rev-vdW-DF2 made the structures and vibrations, from starts that learned potentials proposed, and r²SCAN+rVV10, optB88-vdW and RPBE are single points on those structures. optB88-vdW is close kin to rev-vdW-DF2, so their agreement shows little, and RPBE has no dispersion, so it binds large fragments too weakly. A star marks what is adsorbed. Each fragment is alone in its cell on a clean face, where a film that grows is crowded and rough. Energies are electronic, with no zero-point energy unless they say so. Against 15 barriers of small molecules on Ru, Rh, Ir and NiAl, derived from measurements (three are those of functionals that match molecular beams, one of them RPBE), the mean absolute error was 0.41 eV (46% of the mean size) in rev-vdW-DF2, 0.50 (55%) in r²SCAN+rVV10, 0.35 (39%) in optB88-vdW and 0.16 (18%) in RPBE. On average rev-vdW-DF2 put the 7 from the gas 0.56 eV (77%) too low, the 5 splittings on the surface 0.29 eV (31%) too low and the 3 recombinations 0.28 eV (22%) too high. In rev-vdW-DF2, 29 differences between them of over 0.2 eV (0.87 on average) were 58% off, and 86% had the right sign. So rev-vdW-DF2 missed our pass mark (0.2 eV and 25%, with differences under 50% off and 85% right in sign). RPBE met it. Trends between faces are barely tested. No measured case had a halogen, a precursor or a large ligand, or was on Mo or a silicide."], "members": [{"member": "Ir(100)", "rev-vdW-DF2": 1.3, "r²SCAN+rVV10": 1.35, "optB88-vdW": 1.29, "RPBE": 1.37}, {"member": "IrAl(110)", "rev-vdW-DF2": 1.85, "r²SCAN+rVV10": 1.82, "optB88-vdW": 1.77, "RPBE": 1.9}, {"member": "NbSi₂(10-12)", "rev-vdW-DF2": 1.58, "r²SCAN+rVV10": 1.69, "optB88-vdW": 1.56, "RPBE": 1.63}, {"member": "Ni(111)", "rev-vdW-DF2": 1.38, "r²SCAN+rVV10": 1.32, "optB88-vdW": 1.45, "RPBE": 1.49}, {"member": "NiAl(110)", "rev-vdW-DF2": 1.41, "r²SCAN+rVV10": 1.31, "optB88-vdW": 1.47, "RPBE": 1.53}, {"member": "Ru(10-11)", "rev-vdW-DF2": 1.47, "r²SCAN+rVV10": 1.52, "optB88-vdW": 1.5, "RPBE": 1.53}, {"member": "Ru(10-15)", "rev-vdW-DF2": 0.84, "r²SCAN+rVV10": 0.91, "optB88-vdW": 0.84, "RPBE": 0.88}, {"member": "RuAl(110)", "rev-vdW-DF2": 1.13, "r²SCAN+rVV10": 1.11, "optB88-vdW": 1.22, "RPBE": 1.21}, {"member": "TiN(100)", "rev-vdW-DF2": 2.06, "r²SCAN+rVV10": 1.99, "optB88-vdW": 1.74, "RPBE": 1.45}], "agreement": {"margin": 0.05, "all methods but RPBE": {"on_each_member's_sign": {"agree": 9, "disagree": 0}, "on_each_pair's_order": {"agree": 30, "disagree": 0, "too_close_to_tell": 6}}, "all methods": {"on_each_member's_sign": {"agree": 9, "disagree": 0}, "on_each_pair's_order": {"agree": 26, "disagree": 4, "too_close_to_tell": 6}}, "r²SCAN+rVV10 against rev-vdW-DF2": {"on_each_member's_sign": {"agree": 9, "disagree": 0}, "on_each_pair's_order": {"agree": 33, "disagree": 0, "too_close_to_tell": 3}, "mean_difference": 0.0, "mean_absolute_difference_as_percent_of_the_mean_size": 4.3, "mean_absolute_difference_in_changes_between_members_as_percent_of_their_mean_size": 20.3}, "optB88-vdW against rev-vdW-DF2": {"on_each_member's_sign": {"agree": 9, "disagree": 0}, "on_each_pair's_order": {"agree": 32, "disagree": 0, "too_close_to_tell": 4}, "mean_difference": -0.02, "mean_absolute_difference_as_percent_of_the_mean_size": 5.2, "mean_absolute_difference_in_changes_between_members_as_percent_of_their_mean_size": 29.8}, "RPBE against rev-vdW-DF2": {"on_each_member's_sign": {"agree": 9, "disagree": 0}, "on_each_pair's_order": {"agree": 28, "disagree": 4, "too_close_to_tell": 4}, "mean_difference": -0.00333, "mean_absolute_difference_as_percent_of_the_mean_size": 9.1, "mean_absolute_difference_in_changes_between_members_as_percent_of_their_mean_size": 41.7}}}]}